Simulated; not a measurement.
{"formula": "LaGaTe2", "space_group": "P2_1/m", "property": "point defect", "of": {"defect": "Te vacancy", "site": ["Te", "2e", 0.7241, 0.25, 0.9306]}, "method": {"name": "HSE06 supercell at one k-point, with the atoms held where r²SCAN+rVV10 left them after a search in PBEsol, and corrected for its size", "program": "VASP 6.6.1, with our DFT code for the band gap and the permittivities, and pydefect 0.10.1 for the correction", "known_error": "Seven anion vacancies' levels were 0.5 eV from measured ones on average."}, "notes": ["Charges from +2 to −4 were calculated, in a supercell of 48 atoms whose images lie 11.0 Å apart. There, at one mean-value k-point, away from Γ, VASP relaxed 22 defect structures with PBEsol, and then, with r²SCAN+rVV10, the best at each charge that the defect held. A relaxation stops, often at its first step in the second functional, once it is predicted to gain under 4 meV more in the first or 8 meV in the second, and that gain is counted. One that runs out of steps may have up to 50 meV left. The size correction (after Kumagai and Oba) uses a static permittivity of 20 to 39 by axis. Of two sites it is on the one that is lowest at a charge of 0, by 0.15 eV in PBEsol. Its other charges were started only there, and on another site its levels may differ.", "The remaining notes are on the crystal's structure and ground state.", "The gap in r²SCAN+rVV10 is typically 20 to 30% too narrow, by our tests."], "caution": "Some of these results are doubtful; see the notes after them.", "values": {"host_band_gap_eV": 1.52, "stable_charges": [2, 1, 0, -2, -3], "further_charges_may_be_stable": true, "transition_levels": [{"charges": "+2/+1", "above_valence_band_eV": 0.77, "below_conduction_band_eV": 0.75}, {"charges": "+1/0", "above_valence_band_eV": 0.8, "below_conduction_band_eV": 0.72}, {"charges": "0/-2", "above_valence_band_eV": 1.16, "below_conduction_band_eV": 0.36}, {"charges": "-2/-3", "above_valence_band_eV": 1.25, "below_conduction_band_eV": 0.28}]}, "structure": {"cell": {"a": 6.293, "b": 4.503, "c": 8.839, "beta": 110.32}, "sites": [["La", "2e", 0.1359, 0.25, 0.2919], ["Ga", "2e", 0.2663, 0.25, 0.8125], ["Te", "2e", 0.7043, 0.25, 0.4207], ["Te", "2e", 0.7241, 0.25, 0.9306]], "relaxed_in": "r²SCAN+rVV10", "starting_structure": "a calculated one from the Alexandria database"}, "ground_state": {"method": "r²SCAN+rVV10", "program": "our DFT code", "energy_above_hull_meV_per_atom": 23, "magnetic_order": "none"}, "notes_on_the_results": {"notes": ["VASP then ran HSE06 on seven of the defect's structures and on the perfect cell, with the atoms held. Those are the states that were stable in r²SCAN or might become so, and the hybrid hasn't tested any other charge. The valence-band top is the perfect cell's highest level, moved by r²SCAN's step from its k-point to the true top, and the gap of 1.5 eV is HSE06's by our DFT code. These values leave out spin–orbit coupling, which narrows the ground state's gap by 0.06 eV.", "As the Fermi level rises through the gap, the defect's charge goes from +2 to +1, then 0, then −2, then −3. (+2/+1) lies 0.77 eV above the valence-band top and 0.75 eV below the conduction-band bottom. (+1/0) lies 0.80 eV above the valence-band top and 0.72 eV below the conduction-band bottom. (0/−2) lies 1.16 eV above the valence-band top and 0.36 eV below the conduction-band bottom. It takes more than one electron at once, but there the charge −1 lies 0.04 eV higher, so near that a negative U isn't shown. (−2/−3) lies 1.25 eV above the valence-band top and 0.28 eV below the conduction-band bottom.", "Counting from the valence-band top, the study from r²SCAN+rVV10's energies, in the same gap, has (+2/+1) at 0.70 eV; (+1/0) at 0.72 eV; (0/−1) at 0.97 eV; (−1/−2) at 0.99 eV; (−2/−3) at 1.15 eV.", "At a charge of 0, its 3 nearest Ga (at first 2.70 to 3.18 Å away) move about 0.45 Å inwards. At a charge of +1, with one unpaired electron and 33% of the atoms' spin on one Ga, its 3 nearest Ga (at first 2.70 to 3.18 Å away) move by up to 0.8 Å inwards. At a charge of −2, with two unpaired electrons and 38% of the atoms' spin on one Ga, one Ga atom nearby moves 3.1 Å, into the empty site, and then has 2 Ga at 2.57 to 2.71 Å. At a charge of +2, one Ga atom nearby moves 1.4 Å towards the site, and then has 4 Te at 3.08 to 3.41 Å and 2 Ga at 3.36 to 3.48 Å. At a charge of −3, with one unpaired electron and 68% of the atoms' spin on one Ga and one La, one Ga atom nearby moves 3.2 Å, into the empty site, and then has 2 Ga at 2.58 to 2.65 Å and 2 La at 3.10 Å.", "Much of the conduction-band bottom lies on La, whose 4f levels r²SCAN+rVV10 misplaces, so the defect's levels are less sure than usual. That near the conduction-band bottom, and at so high a charge, (−2/−3) may not lie in the gap at all, given the error of the correction for the cell's size.", "Each charge's spin was chosen at a k-point that splits degenerate levels, and in PBEsol unless another came close there, so a higher one may be the true one. At a charge of −3 it has in effect become Ga on Te's site beside a vacancy of Ga. No barrier to that change was calculated, so a plain vacancy may persist, with other levels. Only the nearest neighbours are listed, so longer bonds may be left out.", "In r²SCAN another spin lay about as low at a charge of −1 and −2. The hybrid wasn't run with that spin, so such a charge may be more stable than it seems here.", "The charge +1 is stable by only 0.02 eV, which is within this method's error, so it may not be stable at all."]}, "run_times": {"this_property": ["Our DFT code, r²SCAN single point, 2 runs (8 atoms): 6 s (36 k-points) and 18 s (160 k-points) on 4 vCPUs (Intel Xeon).", "Our DFT code, r²SCAN single point with band energies, 4 runs (8 atoms, 36 k-points): from 8 s (bands at 20 k-points) to 18 s (bands at 110 k-points) on 4 vCPUs, summing to 52 s.", "Our DFT code, r²SCAN single point with band energies (8 atoms, 36 k-points, bands at 46 k-points): 5 s on 16 vCPUs (AMD EPYC).", "Our DFT code, HSE06 single point with band energies (8 atoms, 72 k-points, bands at 6 k-points): 4.0 min on 16 vCPUs (Intel Xeon).", "Our DFT code, r²SCAN single point with band energies (8 atoms, 96 k-points, bands at 4 k-points): 7 s on 4 vCPUs (AMD EPYC 9R45).", "Our DFT code, r²SCAN DFPT Γ-point phonons, permittivity and Born charges with their ground state (8 atoms, 96 k-points, 288-point k-mesh for the density and further k-points of its own for the field's response): 99 s on 16 vCPUs (AMD EPYC).", "pydefect, finite-size charge corrections, 31 runs: 2 to 4 s each on 4 vCPUs, summing to 79 s.", "Its runs, timed or not, include those on the perfect crystal, and the semilocal search for the defect's structures."]}}